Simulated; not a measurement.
{"material": "amorphous SiO₂/largely crystalline HfO₂ with an oxide layer of 50% Ba and 50% Nb", "family": "dipole layers between amorphous silica and largely crystalline hafnia", "design": {"dopant": "Ba", "codopant": "Nb", "share": 50}, "added_cations_1e14_per_cm2": {"Ba": 3.63, "Nb": 3.63}, "method": "Learned potentials made this structure. NEP89 quenched the two films, and PET-MAD relaxed them, and then, with every mass set to 25 u, melted the middle of the stack at 5000 K, held it at 3200 K for 4.5 ps, cooled it to 1400 K in 9 ps and then to 100 K, and relaxed it. r²SCAN at 500 eV (PAW, Γ point, dipole correction) then relaxed it for up to 12 steps, towards 0.12 eV/Å. Atoms tagged 0 stayed where the potentials put them, and those tagged 2 moved as one body. The undoped stacks' and crystalline oxides' values were calculated beforehand in the DFT code, with the same PAW files. A threshold shift is the vacuum step of a blank, which is the same stack with a layer of HfO₂, less this stack's.", "check_against_measurements": "This method missed its check: for six elements, differences between mean shifts were 0.32 V off, where 0.25 was allowed and predicting no change gives 0.44. That supports a large change's direction, and not its size. The other quantities are unchecked. No measured shift was compared for Ba. No measured shift was compared for Nb.", "limits": "There is no silicon channel, gate metal or fixed charge, and the layer was put at the interface by hand. The potentials have no explicit long-range electrostatics. PET-MAD's energies favour large dipoles more than r²SCAN's do, so it probably exaggerates differences between layers. The slab's free faces can set its gap. The melt's height is fixed by an assumed volume for each oxide, which the added thickness mostly repeats.", "note": "This is one small glass. Its step scatters from glass to glass by 0.6 to 1.2 V, depending on the layer, so only the mean of many is a prediction. A state's shares are as the DFT code divides it among the atoms, and another division would give other shares.", "zero_of_the_shifts": "The blank only adds HfO₂ to HfO₂, which should shift nothing, yet its vacuum step lies 0.26 ± 0.05 V from that of the stack with no layer, for an unknown cause. So the zero of these shifts is unsure by about that much, and those from the blank were mostly more negative than the measured ones.", "threshold_shift_of_all_cells_V": {"mean": -0.804, "standard_error": 0.074, "cells": 128, "mean_from_the_stack_with_no_layer": -0.539}, "r2SCAN": {"vacuum_step_hafnia_less_silica_eV": -1.644, "slab_gap_eV": 3.55, "highest_filled_state_shares": {"Si": 0.04, "O": 0.9, "Hf": 0.0, "Ba": 0.06, "Nb": 0.0}, "lowest_empty_state_shares": {"Si": 0.01, "O": 0.32, "Hf": 0.03, "Ba": 0.01, "Nb": 0.63}, "threshold_shift_V": -0.758, "largest_force_left_eV_per_angstrom": 0.096, "dopants": {"Ba": {"effective_coordination_number": 5.69, "oxygen_bond_angstrom": 2.7, "share_of_its_oxygens_on_Si": 0.55, "share_of_its_oxygens_on_Hf": 0.25}, "Nb": {"effective_coordination_number": 4.3, "oxygen_bond_angstrom": 1.894, "share_of_its_oxygens_on_Si": 0.39, "share_of_its_oxygens_on_Hf": 0.33}}, "Si_O_Si_bridges": 43, "oxygens_on_one_Si": 10, "O_O_bonds": 0}, "structure_from_the_learned_potentials": {"cell_angstrom": [10.5, 10.5, 30.0], "elements": "Si O O O O O Si Si Si O O Si O O O O Si O Si O O Si Si O O O Si O O Si O O Si Si O Si O Si O O Si Si Si O O O O O Si O O O O O O O O O Si O O O Si O Si O Si O O O Si O Hf Hf Hf O O O O O O O O O O O O Hf Hf Hf O O Hf Hf Hf O Hf Hf O Hf Hf O O O O O Hf O O O Hf Hf O Hf O O O Hf O Hf O O O O O O O O Hf O O O O O O Hf Hf Hf O Hf O O O O O Ba Ba O O O Ba O O O O O Nb O Nb O Ba O O Nb Nb O", "tags": "1110001011101001010110000001010001111000110010010101001010110110100101012222112221122111111211222121212111221111211122122111122222122121222111221111111111111111111111", "positions_angstrom": [[8.267, 4.449, 11.256], [8.98, 5.308, 10.066], [5.343, 9.609, 10.775], [1.648, 9.165, 5.81], [3.771, 7.743, 5.432], [7.476, 1.032, 6.072], [2.5, 1.522, 13.785], [8.667, 5.42, 8.486], [6.2, 5.986, 12.811], [1.82, 0.84, 12.472], [4.85, 2.538, 11.476], [5.131, 8.196, 6.219], [6.167, 6.621, 16.913], [7.151, 5.95, 8.366], [3.136, 3.356, 7.375], [5.859, 7.096, 11.649], [9.757, 3.975, 6.463], [7.674, 5.426, 12.471], [4.71, 3.02, 7.347], [7.917, 8.029, 15.315], [1.858, 4.563, 9.382], [0.182, 9.459, 6.426], [2.316, 7.725, 6.128], [6.136, 0.165, 8.095], [9.752, 8.157, 6.088], [8.655, 4.036, 7.652], [6.038, 0.501, 6.535], [1.267, 8.863, 11.801], [9.465, 2.635, 5.658], [2.371, 5.641, 10.495], [4.958, 1.707, 6.409], [1.26, 6.576, 5.709], [10.224, 6.617, 6.273], [1.1, 7.419, 12.547], [3.216, 2.972, 13.462], [5.946, 2.605, 10.263], [5.808, 0.923, 16.971], [5.891, 5.716, 7.377], [1.317, 1.88, 8.676], [0.708, 3.971, 7.18], [6.415, 10.28, 9.655], [4.129, 3.705, 12.312], [0.189, 0.71, 8.835], [9.818, 6.382, 7.845], [7.414, 8.858, 12.688], [0.458, 9.828, 8.001], [9.933, 0.17, 5.71], [6.804, 1.234, 10.28], [9.016, 1.282, 6.426], [1.198, 6.236, 11.437], [6.062, 6.858, 6.203], [0.142, 0.374, 10.409], [9.345, 1.273, 8.047], [4.539, 5.926, 8.268], [3.215, 6.988, 10.038], [2.402, 7.455, 7.738], [5.387, 8.823, 15.61], [9.585, 5.311, 5.535], [0.647, 10.354, 11.86], [3.285, 4.708, 11.431], [4.741, 8.423, 7.789], [1.956, 7.235, 13.876], [6.416, 7.514, 15.593], [5.104, 2.772, 8.891], [6.541, 8.579, 11.365], [5.697, 9.625, 5.712], [1.774, 3.389, 8.246], [9.201, 3.366, 11.895], [5.662, 4.224, 6.777], [6.904, 3.857, 10.532], [3.788, 7.325, 8.545], [7.458, 9.029, 10.004], [4.36, 4.59, 24.128], [7.86, 9.843, 24.147], [6.109, 1.926, 23.032], [7.86, 0.811, 22.754], [2.564, 7.476, 20.816], [9.631, 1.601, 17.183], [6.111, 8.548, 24.516], [4.361, 3.337, 22.544], [7.863, 8.592, 22.561], [6.079, 7.473, 20.859], [2.623, 6.586, 17.017], [6.107, 5.738, 24.561], [6.106, 0.492, 24.568], [9.567, 9.93, 20.704], [9.923, 3.737, 16.031], [2.597, 6.281, 18.978], [4.309, 8.889, 20.475], [6.002, 6.43, 19.013], [4.359, 7.601, 18.936], [4.36, 0.81, 22.746], [9.671, 6.262, 19.347], [0.934, 3.69, 20.417], [4.359, 9.844, 24.144], [0.859, 0.811, 22.747], [0.859, 4.592, 24.134], [7.886, 3.589, 20.462], [4.362, 8.59, 22.56], [6.016, 0.917, 19.142], [7.858, 4.59, 24.132], [2.086, 3.789, 16.488], [2.61, 0.494, 24.564], [6.283, 4.8, 20.32], [6.075, 10.003, 20.655], [2.666, 4.752, 20.539], [2.611, 7.18, 23.041], [9.606, 3.298, 24.507], [6.166, 2.235, 20.853], [9.599, 2.182, 20.79], [4.42, 3.698, 20.359], [0.857, 8.88, 20.455], [9.613, 8.55, 24.517], [7.814, 8.864, 20.444], [8.37, 4.817, 18.378], [2.565, 2.243, 20.885], [7.86, 6.066, 22.748], [9.609, 1.929, 23.036], [9.831, 10.317, 12.835], [9.611, 7.181, 23.042], [2.611, 5.739, 24.562], [7.76, 2.341, 18.821], [9.639, 7.448, 20.96], [9.581, 4.747, 20.721], [4.289, 10.277, 18.908], [2.611, 3.299, 24.499], [0.855, 3.338, 22.55], [9.611, 0.494, 24.568], [2.61, 1.927, 23.03], [7.859, 3.338, 22.547], [7.91, 7.381, 19.011], [9.609, 5.739, 24.562], [0.861, 6.063, 22.748], [0.831, 10.349, 18.958], [0.86, 8.589, 22.56], [9.572, 0.864, 19.205], [0.86, 9.845, 24.143], [6.11, 7.181, 23.04], [6.108, 3.296, 24.501], [2.635, 0.969, 19.255], [4.395, 5.07, 18.716], [2.584, 10.016, 20.735], [4.361, 6.063, 22.743], [2.61, 8.551, 24.514], [6.0, 6.589, 14.316], [2.334, 8.98, 16.088], [0.633, 5.93, 15.654], [0.715, 7.596, 18.87], [1.241, 1.725, 14.805], [3.712, 0.643, 14.509], [9.008, 2.143, 13.885], [0.963, 2.422, 18.816], [6.908, 0.591, 14.391], [4.357, 2.303, 18.962], [7.833, 10.305, 18.903], [0.807, 5.101, 18.858], [5.481, 0.218, 15.342], [7.104, 3.363, 16.019], [9.08, 8.772, 13.902], [10.313, 9.074, 15.188], [4.518, 4.609, 16.08], [5.215, 4.678, 13.035], [9.982, 7.372, 13.058], [1.1, 2.315, 16.716], [8.46, 3.321, 17.158], [2.375, 1.019, 17.133]]}, "structure_after_r2SCAN": {"cell_angstrom": [10.5, 10.5, 30.0], "elements": "Si O O O O O Si Si Si O O Si O O O O Si O Si O O Si Si O O O Si O O Si O O Si Si O Si O Si O O Si Si Si O O O O O Si O O O O O O O O O Si O O O Si O Si O Si O O O Si O Hf Hf Hf O O O O O O O O O O O O Hf Hf Hf O O Hf Hf Hf O Hf Hf O Hf Hf O O O O O Hf O O O Hf Hf O Hf O O O Hf O Hf O O O O O O O O Hf O O O O O O Hf Hf Hf O Hf O O O O O Ba Ba O O O Ba O O O O O Nb O Nb O Ba O O Nb Nb O", "tags": "1110001011101001010110000001010001111000110010010101001010110110100101012222112221122111111211222121212111221111211122122111122222122121222111221111111111111111111111", "positions_angstrom": [[8.33, 4.42, 11.192], [8.998, 5.365, 10.058], [5.416, 9.554, 10.716], [1.648, 9.165, 5.81], [3.771, 7.743, 5.432], [7.476, 1.032, 6.072], [2.437, 1.628, 13.626], [8.667, 5.42, 8.486], [6.286, 5.966, 12.71], [1.842, 0.894, 12.309], [4.915, 2.533, 11.459], [5.131, 8.196, 6.219], [6.059, 6.782, 16.704], [7.151, 5.95, 8.366], [3.136, 3.356, 7.375], [6.029, 7.022, 11.483], [9.757, 3.975, 6.463], [7.751, 5.322, 12.476], [4.71, 3.02, 7.347], [7.946, 8.092, 15.23], [1.843, 4.577, 9.366], [0.182, 9.459, 6.426], [2.316, 7.725, 6.128], [6.136, 0.165, 8.095], [9.752, 8.157, 6.088], [8.655, 4.036, 7.652], [6.038, 0.501, 6.535], [1.294, 8.888, 11.723], [9.465, 2.635, 5.658], [2.396, 5.654, 10.455], [4.958, 1.707, 6.409], [1.26, 6.576, 5.709], [10.224, 6.617, 6.273], [1.156, 7.453, 12.493], [3.19, 3.061, 13.337], [5.99, 2.594, 10.23], [5.763, 1.149, 16.7], [5.891, 5.716, 7.377], [1.317, 1.88, 8.676], [0.708, 3.971, 7.18], [6.473, 10.272, 9.627], [4.181, 3.735, 12.228], [0.189, 0.71, 8.835], [9.818, 6.382, 7.845], [7.471, 8.851, 12.611], [0.458, 9.828, 8.001], [9.933, 0.17, 5.71], [6.847, 1.225, 10.259], [9.016, 1.282, 6.426], [1.247, 6.223, 11.435], [6.062, 6.858, 6.203], [0.087, 0.365, 10.385], [9.345, 1.273, 8.047], [4.539, 5.926, 8.268], [3.221, 7.024, 10.036], [2.402, 7.455, 7.738], [5.416, 8.976, 15.376], [9.585, 5.311, 5.535], [0.665, 10.372, 11.801], [3.402, 4.731, 11.292], [4.741, 8.423, 7.789], [2.023, 7.317, 13.814], [6.409, 7.652, 15.398], [5.104, 2.772, 8.891], [6.64, 8.542, 11.269], [5.697, 9.625, 5.712], [1.774, 3.389, 8.246], [9.307, 3.317, 11.711], [5.662, 4.224, 6.777], [6.95, 3.849, 10.483], [3.788, 7.325, 8.545], [7.55, 9.045, 9.932], [4.222, 4.925, 23.831], [7.722, 10.178, 23.849], [5.972, 2.261, 22.734], [7.722, 1.146, 22.456], [2.43, 7.786, 20.535], [9.486, 1.834, 16.876], [5.974, 8.883, 24.218], [4.223, 3.672, 22.246], [7.726, 8.927, 22.264], [5.937, 7.791, 20.576], [2.543, 6.762, 16.787], [5.97, 6.072, 24.263], [5.969, 0.827, 24.27], [9.437, 10.245, 20.414], [9.767, 3.947, 15.716], [2.473, 6.542, 18.745], [4.178, 9.192, 20.177], [5.858, 6.708, 18.765], [4.22, 7.892, 18.644], [4.222, 1.145, 22.449], [9.534, 6.561, 19.062], [0.785, 3.985, 20.126], [4.222, 10.179, 23.846], [0.722, 1.146, 22.45], [0.722, 4.927, 23.836], [7.766, 3.886, 20.169], [4.224, 8.925, 22.262], [5.891, 1.202, 18.851], [7.721, 4.925, 23.834], [1.899, 4.031, 16.191], [2.472, 0.829, 24.267], [6.168, 5.092, 20.048], [5.943, 10.309, 20.36], [2.524, 5.04, 20.272], [2.474, 7.515, 22.743], [9.469, 3.633, 24.209], [6.033, 2.543, 20.558], [9.468, 2.497, 20.496], [4.29, 3.976, 20.075], [0.724, 9.181, 20.151], [9.475, 8.886, 24.219], [7.685, 9.166, 20.145], [8.285, 5.09, 18.075], [2.434, 2.554, 20.585], [7.723, 6.401, 22.451], [9.471, 2.264, 22.738], [9.877, 10.354, 12.808], [9.474, 7.516, 22.744], [2.474, 6.074, 24.264], [7.64, 2.617, 18.534], [9.511, 7.771, 20.657], [9.44, 5.069, 20.448], [4.157, 10.561, 18.605], [2.473, 3.634, 24.202], [0.718, 3.673, 22.252], [9.473, 0.828, 24.271], [2.472, 2.262, 22.732], [7.722, 3.673, 22.249], [7.768, 7.657, 18.742], [9.472, 6.074, 24.264], [0.724, 6.398, 22.45], [0.7, 10.63, 18.659], [0.723, 8.924, 22.262], [9.444, 1.151, 18.914], [0.722, 10.18, 23.845], [5.973, 7.516, 22.742], [5.971, 3.631, 24.203], [2.509, 1.262, 18.968], [4.261, 5.344, 18.48], [2.451, 10.322, 20.441], [4.224, 6.398, 22.445], [2.472, 8.886, 24.216], [6.028, 6.695, 14.137], [2.339, 9.161, 15.973], [0.433, 6.202, 15.571], [0.598, 7.876, 18.573], [1.134, 1.865, 14.567], [3.603, 0.719, 14.361], [8.913, 2.198, 13.728], [0.797, 2.697, 18.53], [6.727, 0.815, 14.051], [4.234, 2.59, 18.665], [7.708, 10.581, 18.609], [0.672, 5.38, 18.579], [5.405, 0.375, 15.108], [6.938, 3.634, 15.754], [9.134, 8.806, 13.817], [10.352, 9.074, 15.125], [4.327, 4.863, 15.832], [5.257, 4.702, 12.968], [10.033, 7.395, 12.992], [0.947, 2.546, 16.448], [8.31, 3.589, 16.863], [2.272, 1.304, 16.878]]}, "run_times": ["melt and quench of 2 cells with the learned potential PET-MAD, 64 runs (166 atoms): 2,887 to 5,037 s each on 4 vCPUs (AMD EPYC, Intel Xeon).", "r²SCAN relaxation, 128 runs (166 atoms): 111 to 1,310 s each on 16 vCPUs (AMD EPYC, Intel Xeon).", "HSE06 single point, 4 runs (166 atoms): 377 to 458 s each on 16 vCPUs (AMD EPYC)."]}